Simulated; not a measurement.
{"formula": "MgO", "space_group": "Fm-3m", "property": "core-level shift in X-ray photoemission", "of": {"line": "Mg 2p", "reference": "magnesium, in space group 194"}, "method": {"name": "r²SCAN without spin–orbit coupling, with a core electron taken out of one atom in a supercell of 54 atoms, and the valence electrons relaxed (ΔSCF). Our own script subtracts the reference crystal's result", "program": "VASP 6.6.1, with our DFT code and pydefect 0.10.1 for a charged supercell's images", "known_error": "In our tests on 16 lines of oxides with a gap, 11 shifts were 0.4 to 1.5 eV above the measured ones, by 1.1 on average, and the others, which were Ti's and those of the narrow-gap Bi₂O₂Se, were up to 0.8 below them."}, "notes": ["The hole leaves the supercell charged. The screening part includes a correction of +0.87 eV for its periodic images, with the electrons' permittivity of 3.0 that our DFT code gives in r²SCAN.", "Where Mg is bonded to oxygen or fluorine, as here, its line is less sure than usual. In our tests on oxides, a second code's shifts differed from VASP's by 0.3 to 0.5 eV.", "Counted from the valence band's top, as the known error's measurements of such crystals are too, a shift tells as much of that top as of the atom's charge. Counted from the Fermi level, as most spectra are, the line would lie higher by up to that top's real distance from the conduction band. The top is r²SCAN's, whose error differs between kinds of state, so a small shift between two crystals with unlike tops may be the functional's.", "A positive shift is a higher binding energy than the reference's. The initial-state part is from the level's depth in the ground state, and the screening part is positive where the hole is screened less well than in the reference. Satellites, vibrations and surfaces are left out.", "The level's depth is from the crystal's own cell, and the screening part from two runs of the supercell with the same settings, with the hole and without. There the hole's atom is a species of its own, and the others may have softer PAW files.", "The reference was calculated at its measured structure.", "The remaining notes are on the crystal's structure and ground state.", "The gap in r²SCAN is typically 20 to 30% too narrow, by our tests."], "caution": "The crystal's structure or ground state is in some doubt; see the notes after the results.", "values": {"binding_energy_from_the_valence_band_top_eV": 47.72, "binding_energy_shift_eV": -1.78, "initial_state_part_eV": -4.13, "screening_part_eV": 2.36, "counted_from": "the valence band's top", "reference_counted_from": "the Fermi level"}, "structure": {"cell": {"a": 4.204}, "sites": [["Mg", "4a", 0, 0, 0], ["O", "4b", 0.5, 0.5, 0.5]], "relaxed_in": "r²SCAN", "starting_structure": "a measured one from the Crystallography Open Database"}, "ground_state": {"method": "r²SCAN", "program": "our DFT code", "energy_above_hull_meV_per_atom": 0, "magnetic_order": "none"}, "notes_on_the_results": {"notes": ["The remaining notes are on the crystal's structure and ground state.", "Learned potentials relaxed some other structures of this formula and put them higher, and DFT didn't calculate them, so one may still be lower."]}, "run_times": {"this_property": ["Our DFT code, r²SCAN DFPT permittivity and Born charges with their ground state (2 atoms, 8×8×8 k-mesh, 8×8×8 k-mesh for the density and further k-points of its own for the field's response): 3 s on 4 vCPUs (AMD EPYC).", "pydefect, image-charge correction: 1 s on 4 vCPUs (AMD EPYC).", "Its runs, timed or not, include those on its reference."]}}